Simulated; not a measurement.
{"formula": "BaSi4O9", "space_group": "P321", "property": "point defect", "of": {"defect": "As on Si's site", "site": ["Si", "1a", 0, 0, 0]}, "method": {"name": "r²SCAN supercell at one k-point, searched from several starting structures in PBEsol, relaxed in VASP, given its energies by single points in our DFT code, corrected for its size, and set against HSE06's band edges", "program": "VASP 6.6.1 for the supercells' structures, with our DFT code for their energies, our DFT code for the band edges and the permittivity, and pydefect 0.10.1 for the correction", "known_error": "Twenty donors' levels were 0.15 eV from measured ones on average, but the seven deeper than 0.1 eV were 0.4 off and the worst 1.4; formation energies were 0.5 eV off for Schottky and Frenkel pairs, nearly all in halides, and a like calculation of neutral oxygen vacancies was 0.8 eV off. All those tests but the oxygen vacancies' had VASP's energies for the supercells, and not our DFT code's. The cells weren't relaxed again in our DFT code, which would usually change the energies only slightly. A capture's relaxation and emission peak are more sensitive to that."}, "notes": ["The remaining notes are on the crystal's structure and ground state.", "The measured crystal that matches it was made under high pressure, and may be only metastable at normal pressure.", "A real form can lie above another if it is made at high pressure or temperature. DFT can also misrank two forms, as r²SCAN puts rutile above anatase, and hcp Co above bcc.", "The gap in r²SCAN is typically 20 to 30% too narrow, by our tests."], "caution": "Some of these results are doubtful; see the notes after them.", "values": {"host_band_gap_eV": 6.45, "stable_charges": [1, -1], "transition_levels": [{"charges": "+1/-1", "above_valence_band_eV": 3.83, "below_conduction_band_eV": 2.62}], "formation_energy_with_fermi_level_at_valence_band_top_eV": {"+1": -2.31, "0": 1.84, "-1": 5.35}, "formation_energy_with_fermi_level_in_mid_gap_eV": 0.92, "growth_for_these_energies": {"favours_the_defect": "most", "chemical_potentials_from_elements_at_0_K_eV": {"As": 0.0, "Si": -4.67}, "in_equilibrium_with": ["the phases into which the crystal would decompose, in its place", "elemental As", "solid SiO₂ from the Materials Project", "solid BaSi₂O₅ from the Materials Project", "solid Ba₃(AsO₄)₂ from the Materials Project"]}, "capture_of_a_carrier": {"charge_before": -1, "captures": "hole", "zero_phonon_line_eV": 3.51, "relaxation_energy_eV": 1.51, "mean_phonon_energy_meV": 70, "huang_rhys_factor": 21.6, "classical_barrier_to_nonradiative_capture_eV": 0.66, "emission_peak_if_radiative_eV": 2.0, "emission_width_at_300_K_eV": 0.82}}, "structure": {"cell": {"a": 11.266, "c": 4.487}, "sites": [["Ba", "3e", 0.3343, 0, 0], ["Si", "1a", 0, 0, 0], ["Si", "2d", "1/3", "2/3", 0.9032], ["Si", "3f", 0.8188, 0, 0.5], ["Si", "6g", 0.1477, 0.6649, 0.4125], ["O", "3f", 0.5289, 0, 0.5], ["O", "6g", 0.0713, 0.1491, 0.7657], ["O", "6g", 0.1114, 0.7863, 0.33], ["O", "6g", 0.186, 0.6018, 0.1308], ["O", "6g", 0.2586, 0.7406, 0.6759]], "relaxed_in": "r²SCAN", "starting_structure": "a measured one from the Crystallography Open Database"}, "ground_state": {"method": "r²SCAN", "program": "our DFT code", "energy_above_hull_meV_per_atom": 30, "magnetic_order": "none"}, "notes_on_the_results": {"notes": ["Charges from +1 to −1 were calculated, in a supercell of 126 atoms whose images lie 11.3 Å apart. There, at one mean-value k-point, away from Γ, VASP relaxed ten defect structures with PBEsol, and then, with r²SCAN, the best at each charge that the defect held. A relaxation stops, often at its first step in the second functional, once it is predicted to gain under 4 meV more in the first or 8 meV in the second, and that gain is counted. One that runs out of steps may have up to 50 meV left. The size correction (after Kumagai and Oba) uses a static permittivity of 8.3 to 9.2 by axis. Of three sites it is on the one that is lowest at a charge of +1, by 0.10 and 0.47 eV in PBEsol. Its other charges were started only there, and on another site its levels may differ. Of the four sites that Si has, only three were calculated.", "Aligned by the mean electrostatic potential, HSE06's valence-band top lies 0.86 eV below r²SCAN's, and its conduction-band bottom 0.31 eV above r²SCAN's, whose gap is 5.29 eV with the supercell's settings. Unless it is said below, a deep level stays put while those edges move, so its depth changes by that edge's shift.", "The formation energies and levels are from single points in our DFT code with r²SCAN, at the same k-point, on the structures that VASP relaxed: the perfect cell's and the defect's at charges of +1, 0 and −1. The elements' energies are our DFT code's too, as the chemical potentials are. The structures, the spins, the orbitals that decide which states count and the relaxation that follows a capture are VASP's. So are r²SCAN's own gap and band edges above, and the energy by which the perfect crystal traps a carrier, which therefore compares only roughly with the energies here.", "The level (+1/−1) takes more than one electron at once (negative U), and there the charge 0 lies 0.32 eV higher.", "At a charge of +1, it has 6 O at 1.83 Å, where Si had 6 O at 1.80 Å. At a charge of −1, it has 6 O at 2.12 Å, where Si had 6 O at 1.80 Å.", "These energies put the crystal 30 meV per atom above its competing phases of other formulas, which is within the functional's error, so it is taken as level with them, which narrows the chemical potentials' range or fixes them.", "At a charge of −1 the defect can capture a hole from the valence-band top, which frees 3.51 eV. The atoms then move, by 2.9 amu^½ Å in mass-weighted distance, and give 1.51 eV to phonons, so the emission peaks at 2.00 eV. Of that relaxation, 0.37 eV is the correction for the cell's size, mostly for the ions' polarisation beyond it. The motion and its forces are only those within the cell. By the forces that set off that motion, the phonons' mean energy is 70 meV, and so the Huang–Rhys factor is 22. That makes the band 0.77 eV wide at half its height in the cold, and 0.82 eV at 300 K. The two states' parabolas cross 0.66 eV up, which is the classical barrier to capture without light. Any error in HSE06's gap passes into these energies. This capture is at the level (0/−1), 3.51 eV above the valence-band top and 2.94 eV below the conduction-band bottom. That isn't among the levels above, since the state at a charge of 0 misses being stable by 0.32 eV where it comes nearest. In that state, with one unpaired electron and 33% of the atoms' spin on one As, it has 6 O at 1.97 Å, where Si had 6 O at 1.80 Å. Stiff modes rule the phonons' mean energy, so the Huang–Rhys factor is a lower bound. The hole is taken from its band's edge, though by this method it first traps itself in this crystal, by 0.83 eV, which would lower the zero-phonon line by as much. In our tests in GaN, this method's emission peaks were 0.15 to 0.9 eV too low.", "O₂ is taken as no richer than at 1000 K and 1 bar, and all else is at 0 K. With the Fermi level less than 2.31 eV above the valence-band top, or less than 1.10 eV below the conduction-band bottom, its energy is below zero, so it would form until it had pushed the Fermi level back.", "Only the nearest neighbours are listed, so longer bonds may be left out. HSE06 often makes so wide a gap too narrow, by a few tenths of an eV or, in the widest, by over 2 eV, so levels may lie further from one edge or both than is given, and one just inside the true gap may be missed. The edges' error also passes into the formation energies of charged states, and of those with a shallow or localised carrier.", "The remaining notes are on the crystal's structure and ground state.", "The crystal's relaxation began in space group P3 with 42 atoms in the primitive cell, and ended within 0.03 Å of the higher symmetry of space group P321.", "Another structure of this formula, one from the Materials Project in space group P-6c2, lies 21 meV per atom below the crystal."]}, "run_times": {"this_property": ["Our DFT code, r²SCAN single point, 5 runs: from 58 s (126 atoms, 1 k-point, charged cell) to 4.8 min (126 atoms, 1 k-point, spin-polarised) on 4 vCPUs, summing to 12 min.", "Our DFT code, HSE06 single point with band energies (42 atoms, 20 k-points, bands at 1 k-point): 3.0 min on 16 vCPUs (AMD EPYC).", "Our DFT code, r²SCAN single point with band energies (42 atoms, 45 k-points, bands at 4 k-points): 14 s on 16 vCPUs (AMD EPYC).", "Our DFT code, r²SCAN DFPT Γ-point phonons, permittivity and Born charges with their ground state (42 atoms, 20 k-points, further k-points of its own for the field's response): 2.5 min on 16 vCPUs (AMD EPYC).", "pydefect, finite-size charge corrections, 10 runs: 2 to 4 s each on 4 vCPUs (AMD EPYC), summing to 30 s.", "Its runs, timed or not, include those on the perfect crystal, and any on an element, but not those behind its hull of competing phases."]}}